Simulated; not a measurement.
{"formula": "Tl3BiCl6", "space_group": "P4_2/m", "property": "orbital make-up of the electronic states", "method": {"name": "r²SCAN+rVV10, with Löwdin's projections of the states", "program": "our DFT code", "known_error": "In our tests on 61 crystals, our DFT code and VASP agreed within 0.05 eV on a centre and 1 point on a share nine times in ten, but another choice of orbitals often changes a share by 10 to 60% of itself, and typically moves a centre by 0.1 eV, or by 0.3 for an early metal's d and 0.7 for a metal's p."}, "notes": ["Our DFT code projects the states on free atoms' orbitals, made orthogonal by Löwdin's method, and our own script averages over energy, so counts and shares are approximate.", "A shell's centre is the mean energy of the middle 80% of its filled states, over all its element's atoms, and its marks are the means around their 10% and 90% points. Its count includes its share of the bonds, so a formally empty shell has one too.", "Energies are from the valence-band top, and states are counted down to −17 eV. A shell may have gaps between its marks, so its centre is a mean and needn't be a level. Weight in a distant band can pull a mark far out, and the centre too.", "The shares of the highest filled and the lowest empty state are means over any states that are degenerate with them. Those within 0.3 eV can differ, since a flatter band nearby can outweigh that state.", "The rest of the states lies in shells that aren't named, such as most elements' outer s, or in no orbital, as between the atoms.", "These states are calculated without spin–orbit coupling, which would split Bi 6p and Tl 6p.", "The remaining notes are on the crystal's structure and ground state.", "Without spin–orbit coupling, the gap in r²SCAN+rVV10 of a compound of Pb, Bi or Po can be far wider than the real one, as it is in PbTe and Bi₂Te₃.", "With spin–orbit coupling a gap in r²SCAN+rVV10 is usually too narrow, so it needn't be nearer the real one than the gap without."], "structure": {"cell": {"a": 8.875, "c": 7.368}, "sites": [["Tl", "2a", 0, 0, 0], ["Tl", "4j", 0.4166, 0.2327, 0], ["Bi", "2c", 0, 0.5, 0], ["Cl", "4j", 0.2982, 0.5659, 0], ["Cl", "8k", 0.0676, 0.294, 0.2573]], "relaxed_in": "r²SCAN+rVV10", "starting_structure": "a calculated one from the Materials Project"}, "values": {"filled_shells": {"Tl 6s": {"electrons_per_atom": 1.9, "centre_eV": -3.16, "lower_mark_eV": -4.8, "upper_mark_eV": -0.6}, "Tl 6p": {"electrons_per_atom": 0.7, "centre_eV": null, "lower_mark_eV": null, "upper_mark_eV": -1.4}, "Bi 6s": {"electrons_per_atom": 2.0, "centre_eV": -8.97, "lower_mark_eV": -13.2, "upper_mark_eV": -1.0}, "Bi 6p": {"electrons_per_atom": 1.8, "centre_eV": null, "lower_mark_eV": null, "upper_mark_eV": -2.7}, "Cl 3p": {"electrons_per_atom": 5.4, "centre_eV": -1.9, "lower_mark_eV": -3.8, "upper_mark_eV": -0.8}}, "shares_within_0.3_eV_of_the_valence_band_top_percent": {"Cl 3p": 74, "Tl 6s": 12, "Bi 6s": 11, "Tl 6p": 2, "the rest": 1}, "shares_within_0.3_eV_of_the_conduction_band_bottom_percent": {"Tl 6p": 51, "Bi 6p": 23, "Cl 3p": 12, "Tl 6s": 1, "the rest": 13}, "shares_of_the_highest_filled_state_percent": {"Cl 3p": 71, "Tl 6s": 16, "Bi 6s": 12, "the rest": 1}, "shares_of_the_lowest_empty_state_percent": {"Tl 6p": 52, "Bi 6p": 23, "Cl 3p": 12, "the rest": 14}}, "ground_state": {"method": "r²SCAN+rVV10", "program": "our DFT code", "energy_above_hull_meV_per_atom": 11, "magnetic_order": "none"}, "notes_on_the_results": {"notes": ["Part of Tl 6p lies far down, among the s bands, which pull its lower mark down to −14.5 eV, and can pull its centre too, which comes out at −5.00 eV, so neither is given as a value.", "Part of Bi 6p lies far down, among the s bands, which pull its lower mark down to −14.3 eV, and can pull its centre too, which comes out at −4.89 eV, so neither is given as a value."]}, "run_times": {"this_property": ["Our DFT code, r²SCAN+rVV10 single point with density of states (20 atoms, 36 k-points, 392-point k-mesh for the density of states): 39 s on 16 vCPUs (AMD EPYC)."]}}